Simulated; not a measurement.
{"formula": "SrLaCuTe2Se", "space_group": "Cmcm", "property": "relaxed structure and formation energy", "method": {"name": "r²SCAN+rVV10", "program": "dft", "known_error": "On compounds with a large volume per atom in our tests, it missed measured formation enthalpies by 0.06 eV per atom and volumes by 1.7% on average. Its competing phases and elements may have used any of our builds. Put on one zero, their energies agreed within 0.13 meV per atom in nine of ten, but about one magnetic run in fifty ended in another state."}, "notes": ["A learned potential took the relaxation's first steps, and DFT finished it. No distortion of lower symmetry was looked for, except any that an order of spins or orbitals brings, so the crystal may be unstable against one.", "The values with spin–orbit coupling rest on a further run, with no atom moved. All the others leave it out.", "The hull is built from a list of measured and predicted phases of these elements, in the same method. Most of those were relaxed by a learned potential and then loosely by DFT, which in a few left the potential's cell as it was.", "In our tests the cohesive energies of 22 transition metals missed by 0.4 eV per atom on average, and a compound carries its elements' errors in proportion.", "Our list of phases has no other structure of this formula, so none was compared.", "r²SCAN+rVV10 puts Cu's and Ag's filled d levels too high, so such a compound's gap is typically 0.6 to 1.1 eV too narrow, and can close.", "With spin–orbit coupling a gap in r²SCAN+rVV10 is usually too narrow, so it needn't be nearer the real one than the gap without."], "values": {"formation_energy_eV_per_atom": -1.575, "energy_above_hull_meV_per_atom": 51, "cohesive_energy_eV_per_atom": 4.58, "band_gap_eV": 1.05, "gap_is_direct": false, "least_direct_gap_eV": 1.43, "density_g_per_cm3": 5.93, "volume_Å3_per_atom": 29.16, "magnetic_order": "none", "formation_energy_with_spin_orbit_eV_per_atom": -1.57, "band_gap_with_spin_orbit_eV": 0.92, "least_direct_gap_with_spin_orbit_eV": 1.34, "dimensions_of_bonding": 3, "is_polar": false, "nearest_neighbours_Å": {"Cu–Se": 2.6, "Cu–Te": 2.63, "La–Se": 2.98, "Sr–Se": 3.16}, "neighbours": {"Sr": "2 Se at 3.16 Å, 6 Te (4 at 3.40 and 2 at 3.82 Å) and 1 Cu at 3.69 Å", "La": "2 Se at 2.98 Å, 4 Te at 3.17 Å and 4 Cu at 3.58 Å [LaSe₂Te₄ octahedron, angles 87 to 93°]", "Cu": "2 Se at 2.60 Å, 2 Te at 2.63 Å and 4 La at 3.58 Å [CuSe₂Te₂ tetrahedron, angles 97 to 114°]", "Te": "1 Cu at 2.63 Å, 2 La at 3.17 Å and 3 Sr (2 at 3.40 and 1 at 3.82 Å)", "Se": "2 Cu at 2.60 Å (114° apart), 2 La at 2.98 Å and 2 Sr at 3.16 Å"}, "lowest_mixture_of_other_formulas": [{"formula": "LaCuTeSe", "space_group": "P2_1/c", "share_of_atoms": 0.667, "formation_energy_eV_per_atom": -1.419, "structure_is_from": "OQMD"}, {"formula": "SrTe", "space_group": "Fm-3m", "share_of_atoms": 0.333, "formation_energy_eV_per_atom": -2.04, "structure_is_from": "the Materials Project"}], "energy_above_that_mixture_meV_per_atom": 51}, "structure": {"cell": {"a": 4.362, "b": 14.297, "c": 11.221}, "sites": [["Sr", "4c", 0, 0.2703, 0.25], ["La", "4a", 0, 0, 0], ["Cu", "4c", 0, 0.5283, 0.25], ["Te", "8f", 0, 0.3499, 0.5748], ["Se", "4c", 0, 0.9298, 0.25]], "relaxed_in": "r²SCAN+rVV10", "before_relaxation": {"source": "a calculated one from the Open Quantum Materials Database", "space_group": "Cmcm", "cell": {"a": 4.385, "b": 14.452, "c": 11.251}, "sites": [["Sr", "4c", 0, 0.2701, 0.25], ["La", "4a", 0, 0, 0], ["Cu", "4c", 0, 0.5276, 0.25], ["Te", "8f", 0, 0.3503, 0.5737], ["Se", "4c", 0, 0.929, 0.25]]}}, "notes_on_the_results": {"notes": ["Through its 6 Te and 2 Se, Sr shares faces with 2 Sr, edges with 4 Sr, 6 La and 3 Cu, and corners with 4 La and 4 Cu. Through its 4 Te and 2 Se, La shares edges with 6 Sr, 2 La and 4 Cu, and corners with 4 Sr and 2 La (La–Se–La 141°). Through its 2 Te and 2 Se, Cu shares edges with 3 Sr and 4 La, and corners with 4 Sr and 2 Cu (Cu–Se–Cu 114°).", "The formation energy is relative to fcc Sr (ferromagnetic in r²SCAN+rVV10, unlike the real metal; the moments lower that metal by about 8 meV per Sr atom), double hcp La, fcc Cu, trigonal Te and trigonal Se.", "No moments survive from a start with parallel spins.", "The band gap is indirect, from Γ to the zone-boundary point k = (0, 1, 0). The least direct gap lies at a point near k = (0, 0.67, 0). Here k is in the reciprocal axes of the conventional cell."]}, "run_times": {"relaxation_and_ground_state": ["The learned potential PET-MAD, first guess at the structure, which DFT may not use (12 atoms): 9 s on 4 vCPUs (Intel Xeon).", "r²SCAN+rVV10 single point, 3 runs (12 atoms): from 17 s (24 k-points) to 26 s (108 k-points) on 4 vCPUs (AMD EPYC), summing to 66 s.", "r²SCAN+rVV10 relaxation (12 atoms, 24 k-points, 6 steps): 35 s on 4 vCPUs (AMD EPYC).", "r²SCAN+rVV10 single point with band energies (12 atoms, 24 k-points, bands at 57 k-points): 22 s on 16 vCPUs (AMD EPYC).", "r²SCAN+rVV10 single point with band energies (12 atoms, 24 k-points, bands at 16 k-points): 24 s on 4 vCPUs (AMD EPYC).", "r²SCAN+rVV10+SOC single point with band energies, 2 runs (12 atoms, 24 k-points): 17 s (bands at 10 k-points) and 31 s (with a search for the band edges over many further k-points) on 16 vCPUs (AMD EPYC).", "Together these used 28 vCPU-minutes."]}}